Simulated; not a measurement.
{"formula": "BaIn2Te4", "space_group": "I422", "property": "band gap", "method": {"name": "HSE06, without phonons or spin–orbit coupling, but for the values that name the coupling", "program": "dft", "known_error": "In our tests on 150 semiconductors to which it gave 1 to 4 eV, HSE06 missed the measured gap by 0.3 eV on average, and was up to about 1 eV too narrow in ionic ones."}, "notes": ["The change that spin–orbit coupling makes to the gap is from HSE06 made self-consistent with it.", "In our tests on 16 gaps under 4 eV, HSE06 with the coupling was 0.2 eV narrower than measured on average, and it can be 1 eV narrower in an ionic crystal.", "Coordinates of k are in the reciprocal axes of the conventional cell."], "structure": {"cell": {"a": 8.57, "c": 7.121}, "sites": [["Ba", "2a", 0, 0, 0], ["In", "4c", 0, 0.5, 0], ["Te", "8j", 0.32, 0.82, 0.25]], "relaxed_in": "r²SCAN+rVV10", "starting_structure": "a calculated one from the Materials Project"}, "values": {"band_gap_eV": 1.52, "gap_type": "indirect", "valence_top_at": "Γ", "conduction_bottom_at": "zone-boundary point k = (1, 0, 0)", "least_direct_gap_eV": 1.92, "least_direct_gap_at": "zone-boundary point k = (1, 0, 0)", "band_gap_with_spin_orbit_eV": 1.29, "least_direct_gap_with_spin_orbit_eV": 1.87}, "ground_state": {"method": "r²SCAN+rVV10", "program": "dft", "energy_above_hull_meV_per_atom": 12, "band_gap_eV": 1.17, "band_gap_with_spin_orbit_eV": 0.96, "magnetic_order": "none"}, "notes_on_the_results": {"notes": ["The remaining notes are on the crystal's structure and ground state.", "The crystal lies 12 meV per atom above another structure of this formula, one from the Materials Project in space group Cccm."]}, "run_times": {"this_property": ["HSE06 single point with band energies, 2 runs (7 atoms): 10 s (3×3×3 k-mesh, bands at 1 k-point) and 27 s (4×4×4 k-mesh, bands at 2 k-points) on 16 vCPUs.", "HSE06+SOC single point with band energies (7 atoms, 3×3×3 k-mesh, bands at 1 k-point): 76 s on 16 vCPUs (AMD EPYC).", "Together these used 30 vCPU-minutes."]}}